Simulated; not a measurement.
{"formula": "Ba2BiTaO6", "space_group": "C2/m", "property": "point defect", "of": {"defect": "O vacancy", "site": ["O", "8j", 0.0347, 0.2678, 0.3073]}, "method": {"name": "DD-RSH-CAM supercell at one k-point, with the atoms held where r²SCAN left them after a search in PBEsol, and corrected for its size", "program": "VASP 6.6.1, with our DFT code for the band gap and the permittivities, and pydefect 0.10.1 for the correction", "known_error": "Seven anion vacancies' levels were 0.2 eV from measured ones on average."}, "notes": ["The remaining notes are on the crystal's structure and ground state.", "With spin–orbit coupling a gap in r²SCAN is usually too narrow, so it needn't be nearer the real one than the gap without."], "caution": "Some of these results are doubtful; see the notes after them.", "values": {"host_band_gap_eV": 4.22, "stable_charges": [2, 0], "further_charges_may_be_stable": true, "transition_levels": [{"charges": "+2/0", "above_valence_band_eV": 2.61, "below_conduction_band_eV": 1.62}]}, "structure": {"cell": {"a": 10.462, "b": 6.046, "c": 6.11, "beta": 125.29}, "sites": [["Ba", "4i", 0.2488, 0, 0.7442], ["Bi", "2a", 0, 0, 0], ["Ta", "2d", 0, 0.5, 0.5], ["O", "4i", 0.2712, 0, 0.2073], ["O", "8j", 0.0347, 0.2678, 0.3073]], "relaxed_in": "r²SCAN", "starting_structure": "a calculated one from the Materials Project"}, "ground_state": {"method": "r²SCAN", "program": "our DFT code", "energy_above_hull_meV_per_atom": 10, "magnetic_order": "none"}, "notes_on_the_results": {"notes": ["The perfect crystal gains by a distortion that a defect or a carrier set off in another calculation, so it is probably unstable at 0 K, and these numbers are for the undistorted form.", "Charges from +2 to 0 were calculated, in a supercell of 60 atoms whose images lie 10.5 Å apart. There, at one mean-value k-point, away from Γ, VASP relaxed eight defect structures with PBEsol, and then, with r²SCAN, the best at each charge that the defect held. A relaxation stops, often at its first step in the second functional, once it is predicted to gain under 4 meV more in the first or 8 meV in the second, and that gain is counted. One that runs out of steps may have up to 50 meV left. The size correction (after Kumagai and Oba) uses a static permittivity of 86 to 122 by axis. Of two sites it is on the one that is lowest at a charge of +2, by 0.06 eV in PBEsol. Its other charges were started only there, and on another site its levels may differ.", "VASP then ran DD-RSH-CAM on three of the defect's structures and on the perfect cell, with the atoms held. Those are the states that were stable in r²SCAN or might become so, and the hybrid hasn't tested any other charge. The valence-band top is the perfect cell's highest level, moved by r²SCAN's step from its k-point to the true top, and the gap of 4.2 eV is DD-RSH-CAM's by our DFT code. These values leave out spin–orbit coupling, which narrows the ground state's gap by 0.59 eV. DD-RSH-CAM's share of exact exchange falls from 100% at short range to 20% at long range, which is the inverse of the crystal's electronic permittivity, and is half way between at 0.4 Å. Where a band edge is made of d levels whose shell isn't full, DD-RSH-CAM's gap can be far too wide: by 1 to 3 eV in the monoxides from MnO to NiO (Liu et al., 2020, J. Phys.: Condens. Matter 32, 015502). In our tests it is 0.7 eV too wide in TiO₂, whose shell is empty, and in LiCoO₂, whose cobalt has no moment, it is 6.5 eV where HSE06 gives 4.2.", "As the Fermi level rises through the gap, the defect's charge goes from +2 to 0. (+2/0) lies 2.61 eV above the valence-band top and 1.62 eV below the conduction-band bottom. It takes more than one electron at once (negative U), and there the charge +1 lies 0.28 eV higher. No negative state was found to be stable in the gap.", "Counting from the valence-band top, the study from r²SCAN's energies, in HSE06's gap of 3.5 eV, has (+2/0) at 2.16 eV. That puts (+2/0) 1.37 eV below HSE06's conduction-band bottom.", "At a charge of +2, its nearest Ta (at first 2.00 Å away) moves by under 0.05 Å on average, and its nearest Bi (at first 2.34 Å away) moves about 0.05 Å inwards. At a charge of 0, its nearest Ta (at first 2.00 Å away) moves about 0.05 Å outwards, and its nearest Bi (at first 2.34 Å away) moves about 0.3 Å inwards.", "No run was made at a negative charge, since the search stops where PBEsol shows no level of the defect's own for more electrons, so such a state isn't ruled out.", "The remaining notes are on the crystal's structure and ground state.", "Without spin–orbit coupling, a wide gap in r²SCAN of an oxide of Bi is typically within about 10% of the measured edge of absorption."]}, "run_times": {"this_property": ["Our DFT code, r²SCAN DFPT permittivity and Born charges with their ground state (10 atoms, 105 k-points, further k-points of its own for the field's response): 17 s on 16 vCPUs (Intel Xeon).", "Our DFT code, RPA@r²SCAN dielectric matrix at one q-point with its ground state (10 atoms, 4 k-points, 658 empty bands, 150 eV screening cutoff): 10 s on 16 vCPUs (AMD EPYC).", "Our DFT code, DD-RSH-CAM single point (10 atoms, 4×4×4 k-mesh): 36 s on 16 vCPUs (AMD EPYC).", "Our DFT code, DD-RSH-CAM's screened stand-in single point with band energies (10 atoms, 4×4×4 k-mesh, bands at 1 k-point): 47 s on 16 vCPUs (AMD EPYC).", "Our DFT code, r²SCAN single point (10 atoms, 4×4×4 k-mesh): 7 s on 4 vCPUs (AMD EPYC).", "Our DFT code, HSE06 single point with band energies (10 atoms, 4×4×4 k-mesh, bands at 1 k-point): 62 s on 16 vCPUs (AMD EPYC).", "Our DFT code, r²SCAN single point with band energies (10 atoms, 5×5×5 k-mesh, bands at 4 k-points): 13 s on 4 vCPUs (AMD EPYC).", "Our DFT code, r²SCAN DFPT Γ-point phonons, permittivity and Born charges with their ground state (10 atoms, 105 k-points, further k-points of its own for the field's response): 30 s on 16 vCPUs (AMD EPYC).", "Our DFT code, r²SCAN DFPT Γ-point phonons with their ground state (10 atoms, 7×7×7 k-mesh): 33 s on 16 vCPUs (AMD EPYC).", "pydefect, finite-size charge corrections, 9 runs: 2 to 4 s each on 4 vCPUs, summing to 26 s.", "Its runs, timed or not, include those on the perfect crystal, and the semilocal search for the defect's structures."]}}